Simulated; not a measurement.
{"formula": "HfNb3C4", "space_group": "Cmmm", "property": "electric field gradients and quadrupole couplings", "method": {"name": "r²SCAN", "program": "dft", "known_error": "In our tests on 74 crystals, 83 quadrupole couplings of various elements lay typically 10% from the measured ones, and within 25% four times in five, though small ones can be far off."}, "notes": ["The gradients are for atoms at rest. Vzz is the tensor's principal value of largest size. A coupling is the size of eQVzz/h, for the isotope's tabulated quadrupole moment Q (Stone, IAEA, INDC(NDS)-0833, 2021). A site's number counts its element's sites in the structure's order.", "Spin–orbit coupling is left out, which can move the gradients at and beside Hf. In our tests it moved some heavy elements' by next to nothing, and Bi's in Bi₂Se₃ by over half."], "caution": "Some of these results are doubtful; see the notes after them.", "structure": {"cell": {"a": 6.396, "b": 9.024, "c": 3.194}, "sites": [["Hf", "2a", 0, 0, 0], ["Nb", "2b", 0.5, 0, 0], ["Nb", "4f", 0.25, 0.25, 0.5], ["C", "4h", 0.2541, 0, 0.5], ["C", "4i", 0, 0.2522, 0]], "relaxed_in": "r²SCAN", "starting_structure": "a calculated one from the Alexandria database"}, "values": {"sites": {"Hf": {"Vzz_1e21_V_per_m2": -2.26, "asymmetry": 0.03, "isotope": "177Hf", "quadrupole_coupling_size_MHz": 184, "highest_NQR_line_MHz": 39.5}, "Nb1": {"Vzz_1e21_V_per_m2": -1.59, "asymmetry": 0.18, "Vzz_axis": "along a", "isotope": "93Nb", "quadrupole_coupling_size_MHz": 12.3, "highest_NQR_line_MHz": 2.05}, "Nb2": {"Vzz_1e21_V_per_m2": -2.24, "asymmetry": 0.33, "Vzz_axis": "at 29° to its shortest bond (to C)", "isotope": "93Nb", "quadrupole_coupling_size_MHz": 17.4, "highest_NQR_line_MHz": 2.87}, "C1": {"Vzz_1e21_V_per_m2": 0.05, "asymmetry": 0.91}, "C2": {"Vzz_1e21_V_per_m2": -0.11, "asymmetry": 0.71}}}, "ground_state": {"method": "r²SCAN", "program": "dft", "energy_above_hull_meV_per_atom": 2, "magnetic_order": "none"}, "notes_on_the_results": {"notes": ["By Löwdin's projections, Nb1's d orbitals hold 3.89 electrons, and dxy + dx²−y² − (dxz + dyz)/2 − dz² is −0.04, with z along the axis of Vzz; Nb2's d orbitals hold 3.88 electrons, and dxy + dx²−y² − (dxz + dyz)/2 − dz² is −0.04, with z along the axis of Vzz. These counts move charge from anions to cations, so they compare only between sites with like neighbours, and to about 0.03 electron. A positive imbalance makes Vzz more positive, but uneven p orbitals, which aren't counted, often outweigh it.", "At Hf, C1 and C2, a coarser mesh of k-points may change the gradient by up to a quarter, or by 0.04 × 10²¹ V/m² where it is small.", "Where the asymmetry is near 1, Vzz's sign and axis say little."]}, "run_times": {"this_property": ["r²SCAN single point with electric field gradients, 2 runs (8 atoms): 11 s (2,000 k-points) and 17 s (4,394 k-points) on 16 vCPUs (AMD EPYC).", "r²SCAN single point (8 atoms, 960 k-points): 24 s on 4 vCPUs (AMD EPYC).", "Together these used 9.1 vCPU-minutes."]}}